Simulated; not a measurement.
{"material": "amorphous SiO₂/largely crystalline HfO₂ with an oxide layer of 50% Lu and 50% Nb", "family": "dipole layers between amorphous silica and largely crystalline hafnia", "design": {"dopant": "Nb", "codopant": "Lu", "share": 50}, "added_cations_1e14_per_cm2": {"Lu": 3.63, "Nb": 3.63}, "method": "Learned potentials made this structure. NEP89 quenched the two films, and PET-MAD relaxed them, and then, with every mass set to 25 u, melted the middle of the stack at 5000 K, held it at 3200 K for 4.5 ps, cooled it to 1400 K in 9 ps and then to 100 K, and relaxed it. r²SCAN at 500 eV (PAW, Γ point, dipole correction) then relaxed it for up to 12 steps, towards 0.12 eV/Å. Atoms tagged 0 stayed where the potentials put them, and those tagged 2 moved as one body. The undoped stacks' and crystalline oxides' values were calculated beforehand in the DFT code, with the same PAW files. A threshold shift is the vacuum step of a blank, which is the same stack with a layer of HfO₂, less this stack's.", "check_against_measurements": "This method missed its check: for six elements, differences between mean shifts were 0.32 V off, where 0.25 was allowed and predicting no change gives 0.44. That supports a large change's direction, and not its size. The other quantities are unchecked. No measured shift was compared for Lu. No measured shift was compared for Nb.", "limits": "There is no silicon channel, gate metal or fixed charge, and the layer was put at the interface by hand. The potentials have no explicit long-range electrostatics. PET-MAD's energies favour large dipoles more than r²SCAN's do, so it probably exaggerates differences between layers. The slab's free faces can set its gap. The melt's height is fixed by an assumed volume for each oxide, which the added thickness mostly repeats.", "note": "This is one small glass. Its step scatters from glass to glass by 0.6 to 1.2 V, depending on the layer, so only the mean of many is a prediction. A state's shares are as the DFT code divides it among the atoms, and another division would give other shares.", "zero_of_the_shifts": "The blank only adds HfO₂ to HfO₂, which should shift nothing, yet its vacuum step lies 0.26 ± 0.05 V from that of the stack with no layer, for an unknown cause. So the zero of these shifts is unsure by about that much, and those from the blank were mostly more negative than the measured ones.", "threshold_shift_of_all_cells_V": {"mean": 0.104, "standard_error": 0.074, "cells": 128, "mean_from_the_stack_with_no_layer": 0.369}, "r2SCAN": {"vacuum_step_hafnia_less_silica_eV": -1.769, "slab_gap_eV": 3.044, "highest_filled_state_shares": {"O": 0.92, "Si": 0.01, "Hf": 0.04, "Nb": 0.0, "Lu": 0.03}, "lowest_empty_state_shares": {"O": 0.33, "Si": 0.0, "Hf": 0.06, "Nb": 0.61, "Lu": 0.01}, "threshold_shift_V": 0.225, "largest_force_left_eV_per_angstrom": 0.084, "dopants": {"Lu": {"effective_coordination_number": 5.14, "oxygen_bond_angstrom": 2.185, "share_of_its_oxygens_on_Si": 0.39, "share_of_its_oxygens_on_Hf": 0.39}, "Nb": {"effective_coordination_number": 4.9, "oxygen_bond_angstrom": 1.939, "share_of_its_oxygens_on_Si": 0.05, "share_of_its_oxygens_on_Hf": 0.65}}, "Si_O_Si_bridges": 44, "oxygens_on_one_Si": 8, "O_O_bonds": 0}, "structure_from_the_learned_potentials": {"cell_angstrom": [10.5, 10.5, 30.0], "elements": "O Si Si Si O O O Si O O O O O O O Si O O Si Si O O Si O O Si O O Si O Si O Si O Si O O O Si O O O O O Si Si O O O Si O O O O Si O O Si O O O O O Si O Si O Si Si Si O O O O O Hf O Hf O O Hf Hf Hf Hf Hf O O O Hf O O O O Hf O Hf O O O O O O O O O O O O O Hf O Hf Hf O Hf Hf O O O O Hf Hf O O O Hf O O Hf O Hf Hf Hf O O O Hf O O O O Hf O O O O O O O O Nb Lu O O O Lu O Nb O O Lu Lu O Nb Nb O O O", "tags": "111010100110101011000100100011101000011111101111011010101000010100111010111121111111212121222221221212221222122122211111211122211122221122122121111111111111111111111111", "positions_angstrom": [[0.308, 8.258, 13.056], [5.954, 9.399, 10.487], [1.238, 7.165, 12.254], [6.634, 8.382, 7.714], [6.255, 0.953, 12.944], [3.826, 2.789, 9.029], [4.287, 9.293, 12.838], [9.465, 2.589, 8.482], [0.504, 2.255, 8.018], [6.922, 9.216, 11.843], [0.694, 7.433, 10.761], [0.215, 10.23, 7.976], [4.657, 8.414, 10.48], [9.564, 5.928, 6.295], [5.535, 0.436, 10.438], [0.152, 10.073, 6.34], [0.237, 2.9, 12.02], [4.883, 7.12, 17.243], [8.408, 1.641, 6.046], [4.251, 2.934, 7.49], [5.741, 6.997, 7.716], [2.958, 0.077, 18.683], [5.97, 5.375, 7.637], [7.142, 5.053, 6.574], [4.624, 4.589, 10.837], [5.689, 0.572, 6.308], [8.088, 7.968, 7.171], [10.138, 7.206, 8.605], [10.441, 1.582, 11.063], [2.246, 2.285, 17.058], [6.214, 4.326, 10.608], [8.391, 1.663, 7.68], [3.596, 3.362, 10.55], [6.766, 9.087, 9.157], [2.854, 0.858, 6.353], [1.548, 0.157, 5.681], [4.211, 0.313, 5.638], [1.256, 1.091, 10.198], [9.892, 6.691, 10.14], [7.171, 5.075, 11.647], [6.52, 2.762, 10.912], [8.667, 9.87, 13.675], [2.13, 3.988, 10.755], [4.683, 4.481, 7.19], [7.084, 10.002, 13.293], [4.325, 7.931, 12.012], [3.73, 4.214, 15.675], [9.332, 2.171, 10.03], [3.076, 2.492, 6.428], [7.287, 6.642, 12.047], [10.192, 5.082, 10.417], [6.43, 4.784, 9.073], [8.459, 7.094, 10.9], [9.149, 4.119, 8.086], [3.555, 2.702, 16.128], [2.651, 0.53, 7.963], [2.868, 7.236, 12.275], [9.586, 7.378, 7.072], [9.504, 0.503, 5.647], [8.792, 3.213, 5.647], [6.974, 1.133, 5.457], [4.075, 2.206, 11.639], [6.045, 9.573, 6.802], [5.6, 1.592, 11.543], [5.433, 1.809, 7.344], [8.686, 4.574, 6.592], [9.908, 0.192, 11.68], [10.194, 9.805, 13.044], [0.73, 4.39, 11.482], [1.196, 0.878, 8.597], [7.9, 6.818, 13.548], [10.424, 8.464, 6.175], [3.289, 8.113, 19.033], [3.301, 1.626, 14.899], [1.35, 2.736, 20.783], [8.555, 6.703, 18.886], [10.176, 1.348, 22.728], [3.252, 4.045, 20.438], [6.67, 7.803, 18.926], [8.488, 2.748, 20.704], [4.874, 1.063, 18.551], [10.19, 4.171, 20.386], [10.126, 9.469, 20.392], [6.741, 9.294, 20.394], [6.676, 5.127, 24.116], [1.499, 5.238, 20.627], [4.928, 9.079, 24.481], [8.338, 0.029, 20.569], [4.928, 7.711, 23.011], [4.604, 10.132, 16.956], [3.172, 3.876, 22.531], [6.676, 6.594, 22.722], [10.18, 3.876, 22.534], [10.176, 5.125, 24.119], [3.174, 1.347, 22.725], [8.405, 1.488, 18.993], [4.923, 3.83, 24.481], [1.429, 9.075, 24.482], [6.374, 9.56, 14.716], [10.175, 6.595, 22.726], [4.974, 7.95, 20.83], [1.428, 3.829, 24.493], [1.425, 1.018, 24.543], [8.426, 1.022, 24.542], [4.889, 5.371, 20.665], [8.422, 6.273, 24.54], [6.683, 3.874, 22.533], [4.927, 1.02, 24.535], [4.946, 2.893, 21.044], [4.927, 2.461, 23.01], [6.684, 9.124, 22.528], [1.482, 1.558, 19.065], [1.425, 7.71, 23.008], [1.425, 6.272, 24.54], [8.427, 7.712, 23.008], [1.425, 6.774, 19.233], [8.312, 5.267, 20.323], [10.321, 5.577, 18.833], [8.111, 2.387, 17.182], [1.435, 8.023, 20.855], [10.176, 10.372, 24.114], [3.157, 9.487, 20.502], [1.428, 0.069, 20.621], [4.974, 10.494, 20.342], [3.178, 6.596, 22.726], [6.678, 10.376, 24.112], [10.178, 9.125, 22.527], [8.406, 7.979, 20.823], [6.558, 4.015, 20.437], [5.025, 2.367, 16.851], [1.425, 2.463, 23.017], [8.428, 2.465, 23.015], [3.175, 10.372, 24.112], [8.431, 3.83, 24.492], [1.361, 10.166, 16.673], [8.036, 7.483, 16.63], [3.175, 5.124, 24.117], [6.68, 1.346, 22.723], [10.163, 0.448, 18.864], [4.928, 6.272, 24.543], [8.43, 9.079, 24.484], [6.688, 3.718, 17.149], [3.175, 9.124, 22.526], [3.403, 2.484, 19.206], [5.666, 6.986, 12.266], [0.804, 0.127, 13.8], [1.325, 4.914, 16.772], [8.394, 5.054, 17.388], [3.252, 5.573, 18.726], [10.124, 8.044, 18.951], [2.718, 9.08, 17.141], [1.157, 1.316, 15.37], [10.277, 2.812, 15.676], [6.129, 5.101, 18.609], [9.722, 5.372, 15.244], [4.3, 10.23, 14.608], [6.844, 10.46, 18.447], [10.209, 4.166, 16.865], [1.721, 7.446, 17.28], [0.94, 5.568, 12.616], [3.138, 6.054, 16.352], [6.368, 8.839, 16.904], [10.335, 3.0, 18.657], [8.079, 6.095, 15.323], [4.885, 6.69, 19.186], [3.311, 8.471, 15.468], [6.72, 4.816, 15.428], [6.436, 2.522, 19.037]]}, "structure_after_r2SCAN": {"cell_angstrom": [10.5, 10.5, 30.0], "elements": "O Si Si Si O O O Si O O O O O O O Si O O Si Si O O Si O O Si O O Si O Si O Si O Si O O O Si O O O O O Si Si O O O Si O O O O Si O O Si O O O O O Si O Si O Si Si Si O O O O O Hf O Hf O O Hf Hf Hf Hf Hf O O O Hf O O O O Hf O Hf O O O O O O O O O O O O O Hf O Hf Hf O Hf Hf O O O O Hf Hf O O O Hf O O Hf O Hf Hf Hf O O O Hf O O O O Hf O O O O O O O O Nb Lu O O O Lu O Nb O O Lu Lu O Nb Nb O O O", "tags": "111010100110101011000100100011101000011111101111011010101000010100111010111121111111212121222221221212221222122122211111211122211122221122122121111111111111111111111111", "positions_angstrom": [[0.399, 8.4, 13.104], [5.973, 9.506, 10.462], [1.259, 7.275, 12.26], [6.634, 8.382, 7.714], [6.285, 1.062, 12.913], [3.826, 2.789, 9.029], [4.3, 9.477, 12.837], [9.465, 2.589, 8.482], [0.504, 2.255, 8.018], [6.956, 9.335, 11.811], [0.668, 7.526, 10.786], [0.215, 10.23, 7.976], [4.632, 8.587, 10.488], [9.564, 5.928, 6.295], [5.63, 0.559, 10.377], [0.152, 10.073, 6.34], [0.29, 2.976, 12.026], [5.016, 7.624, 17.19], [8.408, 1.641, 6.046], [4.251, 2.934, 7.49], [5.741, 6.997, 7.716], [3.085, 0.634, 18.603], [5.97, 5.375, 7.637], [7.142, 5.053, 6.574], [4.622, 4.65, 10.828], [5.689, 0.572, 6.308], [8.088, 7.968, 7.171], [10.138, 7.206, 8.605], [10.494, 1.655, 11.065], [2.37, 2.777, 16.942], [6.22, 4.429, 10.63], [8.391, 1.663, 7.68], [3.606, 3.417, 10.527], [6.766, 9.087, 9.157], [2.854, 0.858, 6.353], [1.548, 0.157, 5.681], [4.211, 0.313, 5.638], [1.289, 1.137, 10.191], [9.887, 6.759, 10.149], [7.136, 5.224, 11.672], [6.575, 2.882, 10.953], [8.71, 9.982, 13.662], [2.142, 4.049, 10.725], [4.683, 4.481, 7.19], [7.146, 10.118, 13.25], [4.324, 8.109, 12.023], [3.804, 4.73, 15.558], [9.36, 2.212, 10.044], [3.076, 2.492, 6.428], [7.277, 6.801, 12.027], [10.195, 5.159, 10.451], [6.43, 4.784, 9.073], [8.448, 7.187, 10.861], [9.149, 4.119, 8.086], [3.669, 3.211, 16.012], [2.651, 0.53, 7.963], [2.883, 7.387, 12.285], [9.586, 7.378, 7.072], [9.504, 0.503, 5.647], [8.792, 3.213, 5.647], [6.974, 1.133, 5.457], [4.106, 2.262, 11.616], [6.045, 9.573, 6.802], [5.643, 1.695, 11.499], [5.433, 1.809, 7.344], [8.686, 4.574, 6.592], [9.991, 0.269, 11.705], [10.263, 9.936, 13.094], [0.765, 4.476, 11.48], [1.196, 0.878, 8.597], [7.931, 7.106, 13.49], [10.424, 8.464, 6.175], [3.425, 8.675, 18.965], [3.442, 2.111, 14.788], [1.474, 3.328, 20.709], [8.681, 7.268, 18.803], [10.297, 1.967, 22.663], [3.36, 4.619, 20.362], [6.77, 8.335, 18.905], [8.61, 3.335, 20.644], [4.992, 1.61, 18.46], [10.304, 4.75, 20.314], [10.248, 10.053, 20.327], [6.858, 9.878, 20.328], [6.797, 5.746, 24.051], [1.606, 5.827, 20.573], [5.048, 9.698, 24.416], [8.451, 0.612, 20.516], [5.048, 8.33, 22.945], [4.72, 10.67, 16.853], [3.292, 4.496, 22.465], [6.796, 7.214, 22.657], [10.3, 4.496, 22.468], [10.296, 5.745, 24.054], [3.295, 1.967, 22.66], [8.524, 2.039, 18.934], [5.044, 4.449, 24.416], [1.549, 9.695, 24.417], [6.416, 9.745, 14.671], [10.296, 7.215, 22.661], [5.081, 8.539, 20.779], [1.549, 4.448, 24.428], [1.546, 1.638, 24.478], [8.546, 1.641, 24.477], [5.016, 5.959, 20.625], [8.543, 6.893, 24.475], [6.804, 4.494, 22.468], [5.048, 1.639, 24.47], [5.057, 3.482, 20.97], [5.047, 3.08, 22.944], [6.804, 9.743, 22.462], [1.605, 2.127, 18.984], [1.546, 8.33, 22.942], [1.546, 6.892, 24.475], [8.547, 8.332, 22.943], [1.534, 7.344, 19.18], [8.428, 5.844, 20.242], [10.437, 6.146, 18.76], [8.228, 2.889, 17.114], [1.564, 8.622, 20.787], [10.297, 10.992, 24.048], [3.279, 10.066, 20.432], [1.558, 0.664, 20.546], [5.092, 11.071, 20.264], [3.298, 7.216, 22.661], [6.799, 10.995, 24.047], [10.299, 9.744, 22.461], [8.534, 8.574, 20.757], [6.684, 4.577, 20.367], [5.129, 2.917, 16.774], [1.546, 3.083, 22.952], [8.549, 3.084, 22.95], [3.296, 10.991, 24.047], [8.552, 4.45, 24.426], [1.465, 10.722, 16.622], [8.15, 7.97, 16.628], [3.296, 5.744, 24.052], [6.8, 1.966, 22.657], [10.28, 1.004, 18.804], [5.048, 6.892, 24.478], [8.55, 9.698, 24.418], [6.814, 4.229, 17.098], [3.296, 9.743, 22.46], [3.512, 3.053, 19.13], [5.66, 7.154, 12.26], [0.784, 0.328, 13.899], [1.471, 5.424, 16.759], [8.524, 5.543, 17.325], [3.368, 6.128, 18.698], [10.249, 8.612, 18.898], [2.819, 9.632, 17.08], [1.28, 1.8, 15.204], [10.422, 3.314, 15.614], [6.238, 5.632, 18.557], [9.862, 5.895, 15.197], [4.426, 10.654, 14.478], [6.952, 10.987, 18.388], [10.354, 4.679, 16.794], [1.836, 7.984, 17.232], [1.0, 5.662, 12.604], [3.264, 6.588, 16.299], [6.449, 9.316, 16.869], [10.451, 3.558, 18.598], [8.196, 6.568, 15.314], [5.002, 7.247, 19.158], [3.416, 8.973, 15.428], [6.841, 5.282, 15.377], [6.564, 3.057, 18.986]]}, "run_times": ["melt and quench of 2 cells with the learned potential PET-MAD, 64 runs (168 atoms): 2,389 to 7,216 s each on 4 vCPUs (AMD EPYC, Intel Xeon).", "r²SCAN relaxation, 128 runs (168 atoms): 129 to 948 s each on 16 vCPUs (AMD EPYC, Intel Xeon).", "HSE06 single point, 4 runs (168 atoms): 418 to 875 s each on 16 vCPUs (AMD EPYC, Intel Xeon)."]}